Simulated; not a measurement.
{"formula": "WFe2Ni", "space_group": "I-4m2", "property": "relaxed structure and formation energy", "method": {"name": "r²SCAN", "program": "dft", "known_error": "On magnetic metals in our tests, it missed measured formation enthalpies by 0.08 eV per atom and volumes by 2% on average. Its competing phases and elements may have used any of our builds. Put on one zero, their energies agreed within 0.13 meV per atom in nine of ten, but about one magnetic run in fifty ended in another state."}, "notes": ["A learned potential took the relaxation's first steps, and DFT finished it. No distortion of lower symmetry was looked for, except any that an order of spins or orbitals brings, so the crystal may be unstable against one.", "The values with spin–orbit coupling rest on a further run, with no atom moved and the spins started along c. All the others leave it out.", "The hull is built from a list of measured and predicted phases of these elements, in the same method. Most of those were relaxed by a learned potential and then loosely by DFT, which in a few left the potential's cell as it was.", "In our tests the cohesive energies of 22 transition metals missed by 0.4 eV per atom on average, and a compound carries its elements' errors in proportion.", "The states at the Fermi level are averaged over about 0.1 eV.", "A label such as Fe1 counts that element's sites, in the structure's order.", "The formation energy is relative to bcc W, ferromagnetic bcc Fe and ferromagnetic fcc Ni.", "Our list of phases has no other structure of this formula, so none was compared.", "r²SCAN puts the magnetic metals Cr, Fe and Co too low in energy beside many of their compounds, so one that has been made can seem unstable, most of all where that element is among its competing phases. In our tests, the formation energies of CoSb, Co₂P, Zr₂Co, HfCo₂, FeGe, FeSi and Cr₃Si lay about 0.1 to 0.2 eV per atom above measured ones, but those of Pt's alloys with Cr or Fe (CrPt₃, FePt, FePt₃ and Fe₃Pt) lay about as far below.", "r²SCAN can give a metal moments that are too large, or that the real one lacks, and can choose the wrong order."], "values": {"formation_energy_eV_per_atom": 0.144, "energy_above_hull_meV_per_atom": 203, "cohesive_energy_eV_per_atom": 5.34, "band_gap_eV": 0.0, "states_at_fermi_level_per_eV_per_atom": 0.57, "unenhanced_sommerfeld_coefficient_mJ_per_K2_per_mol_of_atoms": 1.35, "density_g_per_cm3": 12.17, "volume_Å3_per_atom": 12.08, "magnetic_order": "ferromagnetic", "kind_of_order_is_decided_in_this_method": true, "net_moment_μB_per_formula_unit": 3.31, "formation_energy_with_spin_orbit_eV_per_atom": 0.15, "band_gap_with_spin_orbit_eV": 0.0, "states_at_fermi_level_with_spin_orbit_per_eV_per_atom": 0.56, "dimensions_of_bonding": 3, "is_polar": false, "nearest_neighbours_Å": {"Fe–Fe": 2.56, "W–Fe": 2.56, "W–Ni": 2.56}, "neighbours": {"W": "8 Fe (4 at 2.56 and 4 at 2.62 Å) and 4 Ni at 2.56 Å [cuboctahedron]", "Fe1": "4 Fe at 2.56 Å, 4 Ni at 2.56 Å and 4 W at 2.62 Å [cuboctahedron]", "Fe2": "4 W at 2.56 Å, 4 Fe at 2.56 Å and 4 Ni at 2.62 Å [cuboctahedron]", "Ni": "4 W at 2.56 Å and 8 Fe (4 at 2.56 and 4 at 2.62 Å) [cuboctahedron]"}, "shortest_distances_of_other_pairs_Å": {"W–W": 3.7, "Ni–Ni": 3.7}, "lowest_mixture_of_other_formulas": [{"formula": "FeNi", "space_group": "P4/mmm", "share_of_atoms": 0.429, "formation_energy_eV_per_atom": -0.105, "structure_is_from": "the Materials Project"}, {"formula": "Fe8Ni", "space_group": "I4/mmm", "share_of_atoms": 0.321, "formation_energy_eV_per_atom": -0.044, "structure_is_from": "Alexandria"}, {"formula": "W", "share_of_atoms": 0.25}], "energy_above_that_mixture_meV_per_atom": 203}, "structure": {"cell": {"a": 3.701, "c": 7.058}, "sites": [["W", "2a", 0, 0, 0], ["Fe", "2b", 0, 0, 0.5], ["Fe", "2c", 0, 0.5, 0.25], ["Ni", "2d", 0, 0.5, 0.75]], "relaxed_in": "r²SCAN", "before_relaxation": {"source": "a calculated one from the Alexandria database", "space_group": "I-4m2", "cell": {"a": 3.667, "c": 7.22}, "sites": [["W", "2a", 0, 0, 0], ["Fe", "2b", 0, 0, 0.5], ["Fe", "2c", 0, 0.5, 0.25], ["Ni", "2d", 0, 0.5, 0.75]]}}, "run_times": {"relaxation_and_ground_state": ["The learned potential PET-OMat, first guess at the structure, which DFT may not use (4 atoms): 9 s on 4 vCPUs (AMD EPYC).", "r²SCAN single point, 5 runs (4 atoms, spin-polarised): from 11 s (200 k-points) to 42 s (10×10×10 k-mesh, light settings) on 4 vCPUs, summing to 2.5 min.", "r²SCAN relaxation (4 atoms, 800 k-points, spin-polarised, 8 steps): 21 s on 4 vCPUs (AMD EPYC).", "r²SCAN relaxation, 2 runs (spin-polarised): 30 s (4 atoms, 4,500 k-points, 6 steps) and 48 s (8 atoms, 400 k-points, 9 steps) on 16 vCPUs (Intel Xeon).", "r²SCAN single point, 7 runs (light settings): from 7 s (4 atoms, 972 k-points) to 20 s (8 atoms, 400 k-points, spin-polarised) on 4 vCPUs (Intel Xeon), summing to 90 s.", "r²SCAN single point, 10 runs (spin-polarised): from 6 s (8 atoms, 512 k-points, light settings) to 39 s (8 atoms, 980 k-points) on 16 vCPUs, summing to 2.8 min.", "r²SCAN single point with band energies (4 atoms, 4,500 k-points, bands at 392 k-points, spin-polarised): 34 s on 16 vCPUs (Intel Xeon).", "r²SCAN single point with density of states (4 atoms, 3,456 k-points, spin-polarised): 9 s on 16 vCPUs (AMD EPYC).", "r²SCAN+SOC single point with density of states (4 atoms, 3,456 k-points): 38 s on 16 vCPUs (Intel Xeon).", "Together these used 1.7 vCPU-hours."]}}